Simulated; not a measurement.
{"formula": "UCu4Al8", "space_group": "I4/mmm", "property": "pair of antisites", "of": {"defect": "Al and Cu on each other's sites", "charge": 0}, "method": {"name": "r²SCAN supercell, relaxed in a fixed cell", "program": "dft", "known_error": "It wasn't checked against measurement; in our tests larger cells changed it by up to 0.52 eV, and may change it by more where the two atoms aren't neighbours or leave their sites."}, "notes": ["Two nearby atoms of unlike elements, from among Al, Cu and U, were exchanged in an antiferromagnetic supercell of 78 atoms that repeats every 9.8 Å, and all atoms were relaxed in the fixed cell.", "An element's sites are numbered in the order in which the structure lists them.", "The values leave out spin–orbit coupling.", "The remaining notes are on the crystal's structure and ground state.", "A partly filled 5f shell has several states in r²SCAN, and a calculation can end in one that is up to 0.1 eV per atom above the lowest, with another gap and another ranking of the magnetic orders. In our tests, r²SCAN's volumes for metals with moments on uranium ran from 4% too small to 7% too large.", "DFT can miss strong correlation in the 5f bands of uranium, so the real states at the Fermi level may be quite different.", "r²SCAN can give a metal moments that are too large, or that the real one lacks, and can choose the wrong order."], "caution": "The crystal's structure or ground state is in some doubt; see the notes after the results.", "values": {"energy_to_exchange_two_nearby_atoms_eV": 0.46}, "structure": {"cell": {"a": 8.783, "c": 5.081}, "sites": [["U", "2a", 0, 0, 0], ["Cu", "8f", 0.25, 0.25, 0.25], ["Al", "8i", 0.3477, 0, 0], ["Al", "8j", 0.2817, 0.5, 0]], "relaxed_in": "r²SCAN", "starting_structure": "a calculated one from the Materials Project"}, "ground_state": {"method": "r²SCAN", "program": "dft", "energy_above_hull_meV_per_atom": 0, "magnetic_order": "antiferromagnetic"}, "notes_on_the_results": {"notes": ["The cheapest pair is Al2–Cu (2.55 Å), whose exchange takes 0.46 eV.", "The mean distance to the atoms that were nearest to each site goes from 2.68 to 2.64 Å with Cu on Al2's site (7 Al and 3 Cu, which end at 2.48 to 2.75 Å) and from 2.60 to 2.64 Å with Al on Cu's site (3 Cu and 7 Al, which end at 2.48 to 2.77 Å).", "It has a net moment of 0.07 μB.", "A learned potential (PET-OMat) gave DFT its first guesses, and found no other low minimum by pushing the atoms around this pair, leaving aside any in which it goes back. Also relaxed: another Al2–Cu (2.55 Å), at the same energy; Al1–Cu (2.67 Å), 0.24 eV higher; Al1–Cu (2.69 Å), 0.24 eV higher. Part of that comparison is only on the relaxation's coarser k-points. Further pairs were relaxed only with that potential, which puts Al1–U (3.05 Å), Al2–U (3.18 Å), Cu–U (3.36 Å) and Cu–U (3.35 Å) higher, though it can misrank them.", "The remaining notes are on the crystal's structure and ground state.", "Learned potentials relaxed some other structures of this formula and put them higher, and DFT didn't calculate them, so one may still be lower.", "The ground state's moments on uranium are the spins alone, without the orbital moments that spin–orbit coupling brings. The real moments on uranium, and their order, may be quite different, and in many such metals they vanish.", "In its magnetic order, a distortion strains the crystal by up to 0.2%, which is averaged out in the structure that is given."]}, "run_times": {"this_property": ["The learned potential PET-OMat, relaxations of a supercell with an antisite pair (78 atoms, 8 defect positions): 43 s on 16 vCPUs (AMD EPYC).", "r²SCAN relaxation in a fixed cell, 5 runs (78 atoms, 16 k-points, spin-polarised, 4 steps): 5.3 to 7.2 min each on 16 vCPUs (AMD EPYC), summing to 32 min.", "r²SCAN single point, 11 runs (spin-polarised): from 11 s (26 atoms, 48 k-points) to 26 min (78 atoms, 128 k-points) on 16 vCPUs (AMD EPYC), summing to 64 min.", "r²SCAN single point (78 atoms, 128 k-points, spin-polarised): 16 min on 32 vCPUs (AMD EPYC).", "Together these used 34 vCPU-hours.", "Its runs, timed or not, include those on the perfect crystal."]}}